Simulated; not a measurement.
{"formula": "BaAuTeF", "space_group": "P4/nmm", "property": "phonon spectrum", "method": {"name": "harmonic phonons by finite displacements in r²SCAN+rVV10", "program": "Our DFT code for the forces and phonopy 4.13 for the interpolation, with our own scripts for the force constants and sums", "known_error": "In our tests of r²SCAN, 11 of 136 crystals with a measured structure had an imaginary mode, and in 7 crystals whose lowest mode was at 20i to 73i cm⁻¹, VASP's lay within 9 cm⁻¹ of it."}, "notes": ["The force constants are from frozen waves at 6 distinct wavevectors, on a superlattice that is at least 9 Å across.", "The LO–TO splitting is from Born charges and ε∞ found by perturbation theory in our DFT code with r²SCAN.", "The optical frequencies at Γ are without the shift of the longitudinal modes.", "The zone's boundary is listed only where a wave doubles the cell.", "The dispersion's lines are in the reciprocal axes of the conventional cell, and run from Γ up to the wave that doubles the primitive cell. A point with * is interpolated, which is least sure for the lowest branches, and can make a real mode imaginary. At ζ = 0 the longitudinal modes have their shift for that direction. On a superlattice under 10 Å across, a low mode with * can be off by half or more, as one was in our test of HfVGe.", "A negative frequency is an imaginary one.", "The values leave out spin–orbit coupling.", "The remaining notes are on the crystal's structure and ground state.", "Without spin–orbit coupling, a narrow gap in r²SCAN+rVV10 of a compound of Sb, Te, Hg or Tl can be too wide as well as too narrow."], "caution": "Some of these results are doubtful; see the notes after them.", "values": {"has_imaginary_modes": true, "most_imaginary_frequency_cm-1": -41, "most_imaginary_at": "Z", "highest_frequency_cm-1": 315, "optical_frequencies_at_gamma_cm-1": [-37, -37, 11, 11, 25, 56, 77, 86, 86, 93, 93, 110, 120, 120, 131, 198, 198, 203, 227, 227, 237], "highest_longitudinal_frequency_at_gamma_cm-1": 315, "frequencies_at_zone_boundary_cm-1": {"Z": [-41, -41, 6, 6, 27, 32, 54, 54, 57, 57, 57, 89, 103, 103, 118, 118, 121, 130, 199, 199, 201, 226, 226, 315], "A": [-28, -28, -10, -10, 26, 26, 74, 74, 84, 84, 109, 109, 119, 119, 131, 131, 137, 137, 188, 188, 204, 204, 258, 258], "M": [-28, -28, -10, -10, 24, 24, 74, 74, 85, 85, 115, 115, 119, 119, 119, 119, 143, 143, 188, 188, 203, 203, 259, 259], "X": [-16, -16, -15, -15, 26, 26, 64, 64, 81, 81, 94, 94, 103, 103, 120, 120, 138, 138, 208, 208, 212, 212, 236, 236], "R": [-16, -16, -16, -16, 30, 30, 61, 61, 80, 80, 95, 95, 98, 98, 129, 129, 134, 134, 206, 206, 212, 212, 238, 238]}, "dispersion_cm-1": {"(ζ, 0, 0)": {"ζ = 0": [-37, -37, 0, 0, 0, 11, 25, 32, 56, 77, 86, 86, 93, 110, 112, 120, 120, 131, 198, 203, 227, 227, 229, 237], "ζ = 1/8*": [-36, -36, 6, 21, 22, 24, 25, 42, 56, 76, 86, 93, 96, 103, 118, 118, 122, 130, 199, 204, 224, 226, 232, 232], "ζ = 1/4*": [-31, -30, 6, 19, 26, 29, 46, 52, 69, 86, 86, 93, 95, 112, 113, 117, 126, 134, 202, 207, 213, 222, 231, 236], "ζ = 3/8*": [-24, -21, -7, 4, 26, 28, 54, 66, 75, 86, 93, 96, 99, 102, 114, 125, 130, 139, 207, 207, 209, 218, 233, 238], "ζ = 1/2": [-16, -16, -15, -15, 26, 26, 64, 64, 81, 81, 94, 94, 103, 103, 120, 120, 138, 138, 208, 208, 212, 212, 236, 236]}, "(ζ, ζ, 0)": {"ζ = 0": [-37, -37, 0, 0, 0, 11, 25, 32, 56, 77, 86, 86, 93, 110, 112, 120, 120, 131, 198, 203, 227, 227, 229, 237], "ζ = 1/12*": [-38, -34, -9, 11, 19, 20, 32, 43, 56, 76, 88, 94, 96, 104, 117, 119, 121, 130, 195, 207, 224, 226, 232, 233], "ζ = 1/8*": [-37, -31, -14, 15, 21, 25, 38, 54, 56, 79, 91, 98, 98, 100, 117, 118, 122, 129, 193, 209, 221, 221, 233, 236], "ζ = 1/4*": [-29, -19, -17, 4, 22, 30, 53, 60, 81, 94, 101, 104, 105, 108, 115, 121, 128, 130, 188, 205, 208, 214, 243, 247], "ζ = 3/8*": [-28, -23, -15, -8, 24, 29, 65, 74, 78, 92, 110, 111, 115, 116, 124, 124, 132, 138, 187, 195, 202, 209, 254, 256], "ζ = 1/2": [-28, -28, -10, -10, 24, 24, 74, 74, 85, 85, 115, 115, 119, 119, 119, 119, 143, 143, 188, 188, 203, 203, 259, 259]}, "(0, 0, ζ)": {"ζ = 0": [-37, -37, 0, 0, 0, 11, 11, 25, 56, 86, 86, 93, 93, 108, 110, 120, 120, 131, 198, 198, 203, 227, 227, 315], "ζ = 1/8*": [-38, -38, 7, 7, 11, 18, 18, 25, 56, 82, 82, 96, 96, 103, 114, 120, 120, 131, 198, 198, 202, 227, 227, 315], "ζ = 1/4*": [-40, -40, 7, 7, 22, 26, 32, 32, 57, 75, 75, 97, 100, 100, 118, 119, 119, 131, 199, 199, 202, 226, 226, 315], "ζ = 3/8*": [-41, -41, 6, 6, 26, 29, 44, 44, 57, 66, 66, 92, 102, 102, 119, 119, 121, 130, 199, 199, 201, 226, 226, 315], "ζ = 1/2": [-41, -41, 6, 6, 27, 32, 54, 54, 57, 57, 57, 89, 103, 103, 118, 118, 121, 130, 199, 199, 201, 226, 226, 315]}}, "density_of_states": {"bin_width_cm-1": 20, "percent_of_modes": [2, 8, 4, 8, 11, 14, 13, 0, 0, 4, 11, 5, 5, 0, 0, 0], "percent_imaginary": 14.6}, "mean_frequency_cm-1": null, "zero_point_energy_meV_per_atom": null, "vibrational_entropy_J_per_K_mol_atoms": null, "isochoric_heat_capacity_J_per_K_mol_atoms": null}, "structure": {"origin_choice": 2, "cell": {"a": 4.563, "c": 9.161}, "sites": [["Ba", "2c", 0.25, 0.25, 0.3486], ["Au", "2a", 0.75, 0.25, 0], ["Te", "2c", 0.25, 0.25, 0.8128], ["F", "2b", 0.75, 0.25, 0.5]], "relaxed_in": "r²SCAN+rVV10", "starting_structure": "a calculated one from the Alexandria database"}, "ground_state": {"method": "r²SCAN+rVV10", "program": "our DFT code", "energy_above_hull_meV_per_atom": 56, "magnetic_order": "none"}, "notes_on_the_results": {"notes": ["There are imaginary modes at 6 of the 6 wavevectors that were calculated. The lowest calculated mode is 41i cm⁻¹ at Z. It has 63% of its kinetic energy on Au and 27% on Te, and moves the atoms mostly perpendicular to c. Au moves furthest. So the crystal would distort at 0 K, unless zero-point motion prevents it. Heat can make such a structure stable, which harmonic phonons can't show.", "The sums over the modes don't count as values, since they need every mode to be real. With every imaginary mode, which is 14.6% of all, taken as a real one of the same size, the sums over the zone give a mean frequency of 110 cm⁻¹, a zero-point energy of 20.4 meV per atom, and at 298 K an entropy of 49.8 and a heat capacity of 24.1 J/(K·mol of atoms). The lowest gap in the spectrum runs from 143 to 187 cm⁻¹."]}, "run_times": {"this_property": ["Our DFT code, r²SCAN+rVV10 single point (8 atoms, 512 k-points): 22 s on 4 vCPUs (AMD EPYC).", "Our DFT code, r²SCAN+rVV10 single point, 23 runs: from 21 s (8 atoms, 512 k-points) to 52 s (16 atoms, 256 k-points) on 16 vCPUs (AMD EPYC), summing to 14 min.", "Our DFT code, r²SCAN DFPT permittivity and Born charges with their ground state (8 atoms, 128 k-points, 432-point k-mesh for the density and further k-points of its own for the field's response): 40 s on 16 vCPUs (AMD EPYC).", "phonopy, phonon spectrum and thermal properties from given force constants (8 atoms): 2 s on 4 vCPUs (Intel Xeon).", "phonopy, phonon density of states from given force constants (8 atoms): 1 s on 4 vCPUs (Intel Xeon).", "phonopy, phonon dispersion from given force constants (8 atoms): 1 s on 4 vCPUs (Intel Xeon).", "Together these used 3.9 vCPU-hours."]}}